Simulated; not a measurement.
{"property": "adsorption energy", "adsorbate": "Hf(NMe2)4", "adsorbate_name": "tetrakis(dimethylamido)hafnium", "adsorbate_formula": "C8H24HfN4", "surface": "bare Pt(111)", "series": ["Adsorption of compounds of Hf on bare Pt(111), changing the ligands", "Adsorption of the compounds M(NMe2)4 on bare Pt(111), changing the central atom M", "Adsorption of Hf(NMe2)4 on the close-packed faces of bare metals, changing the metal"], "definition": "The energy of the slab with one adsorbate, less those of the relaxed clean slab and the free adsorbate, so that a negative one means binding. It has no zero-point, thermal or spin–orbit term.", "method": "Plane-wave PAW DFT, with a dipole correction and Gaussian smearing of 0.2 eV, extrapolated to none. r²SCAN+rVV10 relaxed the slabs at a cutoff of 570 eV with a Γ-centred 3×3 mesh. rev-vdW-DF2 and vdW-DF2 each relaxed the lowest structure and its references again, with no search of its own (so a looser form may be lower in it) and with the slab scaled to its own lattice, at 510 eV (570 for vdW-DF2). The free adsorbate is in a box, at Γ with 0.01 eV of smearing, relaxed from a conformer that the learned potential OrbMol chose. The DFT code's cutoffs are the middle of a smooth edge, and its single points have its search for lower electronic states. The slab's runs have no spin.", "slab": "The slab was cut from the bulk crystal, with 4 atomic layers. The lowest 2 are held at the bulk's places. Its cell has 64 Pt, and one adsorbate on one side, which is 0.94 per nm².", "search": "The learned potential PET-MAD with D3 and another learned potential proposed poses from 240 starts and 48 further moves. DFT took a few steps in 10 trials, and went on to relax 1. The search was for the whole molecule, and didn't look for its reactions, whose products may lie much lower. Starts were put in contact, so a barrier may lie between the gas and a structure here.", "known_errors": "Against 16 measured energies of NH₃ and small organic molecules on Cu, Ag, Au and Pt, r²SCAN+rVV10 failed our check. It missed them by 0.22 eV on average (31% of their mean), always binding too strongly, and changes between like cases by 0.22 eV (42%). The other methods' errors in the energies were 11% in rev-vdW-DF2, 34% in vdW-DF2 and 55% in RPBE (4 cases). None of those adsorbates had Hf. Against the RPA on its own structures, on Cu, Ru, Mo and TiN, r²SCAN+rVV10 bound molecules more strongly by 0.42 eV on average (44%, in 38 cases), and atoms and radicals by 0.45 eV (12%, in 17). rev-vdW-DF2 did so by 21% and 13%. In 70 random cases, two searches that were at least as thorough as this one differed by over 0.05 eV in five (by up to 1.2 eV, or about 50%), and in a sixth only one of them found a minimum with the molecule whole. So a lower structure is missed in a few per cent or more. In 25 cases, 1.3 to 2 times the area moved the energy by 0.02 eV on average (1%), and 0.19 at most. On ten metallic faces two more held layers moved CO's and O's energies by 0.06 eV on average (2%), and by 0.13 at most.", "notes": ["The energies here count from the unsheared slab, with the crystal's own stacking."], "adsorption_energy_eV": {"r²SCAN+rVV10": -4.27, "rev-vdW-DF2": -3.52, "vdW-DF2": -2.45}, "agreement": "The 3 functionals agree on the sign. They span 1.82 eV, or 43% of r²SCAN+rVV10's value.", "log10_of_the_desorption_rate_per_s": {"about": "Only an estimate, which takes the binding energy for the barrier. Its prefactor of 1e16 per second is assumed, and could be off by two or three powers of ten. Each 0.1 eV of error in the energy is about another, and r²SCAN+rVV10 mostly binds too strongly, so the true rate is probably higher, and may lie outside the range. A reaction may come first.", "150 °C": {"r²SCAN+rVV10": -35, "range_over_the_functionals": [-35, -13]}, "300 °C": {"r²SCAN+rVV10": -22, "range_over_the_functionals": [-22, -6]}}, "in_r²SCAN+rVV10": {"geometry": {"about": "A bond here is a distance within 0.4 Å of the sum of two covalent radii, or 0.3 Å with H.", "binding": "Its Hf is bonded to 2 Pt of the surface; 2 of its N are each bonded to 1 Pt of the surface.", "bonds_to_the_surface": {"adsorbate Hf (which had bonds to 4 N) to surface Pt": {"ang": [2.8, 2.8], "bond_index_ICOBI": [0.39, 0.38]}, "adsorbate N (which had bonds to 2 C and 1 Hf) to surface Pt": {"ang": [2.09, 2.09], "bond_index_ICOBI": [0.5, 0.5]}}, "height_of_its_lowest_N_over_the_outermost_Pt_ang": 2.27, "its_most_changed_bonds_free_and_adsorbed_ang": {"Hf–N": [[2.034, 2.345], [2.034, 2.342], [2.034, 2.044], [2.035, 2.044]], "C–N": [[1.445, 1.47], [1.445, 1.47], [1.449, 1.47], [1.449, 1.47]], "C–H": [[1.101, 1.09], [1.101, 1.093], [1.092, 1.098], [1.101, 1.096]]}, "largest_move_in_the_slab_but_for_H_ang": {"Pt": 0.21}, "shortest_distance_to_its_periodic_images_ang": 3.39}, "parts_of_the_energy_eV": {"straining_the_slab": 0.26, "straining_the_adsorbate": 3.04, "between_its_periodic_images_without_the_slab": -0.05, "joining_the_two_in_those_shapes": -7.52}, "rVV10's_term_within_the_whole_eV": -1.45, "bader_charges_e": {"net_on_the_adsorbate's_atoms": 0.65, "at_its_closest_bonds_before_and_after": {"adsorbate Hf (which had bonds to 4 N)": [2.4, 2.38], "adsorbate N (which had bonds to 2 C and 1 Hf)": [-1.27, -1.06], "surface Pt": [-0.05, -0.3]}}, "dipole_of_the_free_adsorbate_debye": 0.01, "work_function_clean_and_covered_eV": [5.82, 4.03], "d_band_centre_of_the_clean_site_from_the_fermi_level_eV": {"Pt": -2.36}, "structure": {"about": "In Å, from the slab's nearest atom, with z along the outward normal.", "cell_ang": [[11.102, 0.0, 0.0], [-5.551, 9.615, 0.0], [0.0, 0.0, 31.0]], "adsorbate": ["Hf -2.09 -1.21 2.26", "C -5.29 -1.65 2.62", "N -4.12 -2.36 2.09", "C -4.15 -3.72 2.66", "H -5.30 -0.61 2.28", "H -6.22 -2.13 2.29", "H -5.25 -1.67 3.71", "H -5.10 -4.22 2.42", "H -4.05 -3.64 3.75", "H -3.34 -4.32 2.26", "C -3.37 -0.19 4.85", "N -2.93 0.17 3.51", "C -3.31 1.54 3.23", "H -4.43 0.04 4.99", "H -3.24 -1.26 5.04", "H -2.81 0.36 5.62", "H -3.02 1.84 2.22", "H -2.85 2.25 3.94", "H -4.40 1.67 3.30", "C -0.86 -3.96 3.22", "N -1.24 -2.59 3.51", "C -0.81 -2.23 4.85", "H -1.15 -4.25 2.21", "H -1.32 -4.66 3.93", "H 0.23 -4.08 3.29", "H -0.94 -1.16 5.04", "H -1.36 -2.78 5.62", "H 0.26 -2.46 4.98", "C 1.12 -0.76 2.62", "N -0.06 -0.05 2.09", "C -0.02 1.31 2.66", "H 1.12 -1.80 2.29", "H 2.05 -0.27 2.30", "H 1.08 -0.73 3.72", "H -0.84 1.91 2.26", "H -0.13 1.24 3.75", "H 0.92 1.81 2.42"], "nearest_atoms_of_the_slab": ["Pt 0.00 0.00 0.00", "Pt -4.17 -2.41 0.00", "Pt -5.57 0.03 -0.23", "Pt -1.41 2.42 -0.23", "Pt -2.76 -4.84 -0.23", "Pt 1.39 -2.43 -0.23", "Pt 2.79 0.00 -0.22", "Pt -6.96 -2.41 -0.22", "Pt 0.00 -4.82 -0.22", "Pt 1.39 2.41 -0.22", "Pt -5.57 -4.82 -0.22", "Pt -4.17 2.40 -0.22", "Pt -2.80 0.02 -0.15", "Pt -1.38 -2.43 -0.15", "Pt -1.39 -7.21 -0.21", "Pt -2.79 4.80 -0.21"]}}, "as_the_other_functionals_relaxed_it": {"rev-vdW-DF2": {"lattice_longer_by_percent": 0.7, "bond_from_its_Hf_to_Pt_ang": 2.82}, "vdW-DF2": {"lattice_longer_by_percent": 4.9, "bond_from_its_Hf_to_Pt_ang": 2.92}}, "orbital_levels_from_the_vacuum_eV": {"about": "An empty level within 1.2 eV of the vacuum is left out.", "r²SCAN+rVV10": {"free_adsorbate": {"highest_filled": -4.74}}}, "runs_below": "They are those on the slab with its adsorbate, and any that ran out of memory. The references' had like inputs, and are left out with their warnings. The first steps were stopped after six on purpose, which the DFT code can call a failure.", "run_times": ["run in the DFT code that needed more memory, 2 runs: 73 to 584 s each on 8 vCPUs (AMD EPYC).", "relaxations with a learned potential, and not DFT (101 atoms): 57 s on one shared H100.", "search for poses with the learned potential PET-MAD-S 1.6.0 and D3 (101 atoms): 2,236 s on 16 vCPUs (AMD EPYC).", "r²SCAN+rVV10 first steps from several poses in the DFT code, 3 runs (101 atoms): 1,581 to 3,509 s each on 8 vCPUs (AMD EPYC).", "r²SCAN+rVV10 single point (101 atoms): 662 s on 16 vCPUs (AMD EPYC).", "rev-vdW-DF2 relaxation (101 atoms): 616 s on 8 vCPUs (AMD EPYC).", "rev-vdW-DF2 single point (101 atoms): 115 s on 16 vCPUs (AMD EPYC).", "vdW-DF2 relaxation (101 atoms): 476 s on 16 vCPUs (AMD EPYC).", "vdW-DF2 single point (101 atoms): 121 s on 16 vCPUs (AMD EPYC)."]}